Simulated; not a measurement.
{"formula": "Zn3BeS4", "space_group": "I-42m", "property": "Seebeck coefficient against doping and temperature", "of": {"carriers": "holes"}, "method": {"name": "Boltzmann equation at a constant relaxation time, on HSE06's bands with spin–orbit coupling, as our own script fitted them to its levels and r²SCAN's", "program": "The DFT code and BoltzTraP2 26.3.1"}, "notes": ["BoltzTraP2 interpolated the bands from 178 k-points that symmetry leaves distinct, and misses further points near the edges by about 2 meV.", "Each mass is that of one parabolic band with as many holes and the same conductivity or Seebeck coefficient.", "The values without an axis are for grains of all orientations side by side.", "While one sign of carrier conducts, the coefficient depends on how the relaxation time changes with energy, and not on its length. The second set of values has scattering in proportion to the density of states, which in doped crystals missed measurements by more, nearly always falling short, and sometimes had the wrong sign.", "Doping only moves the Fermi level in the static crystal's bands, which is crude at 10²¹ per cm³. Phonon drag and polarons are left out, and whether the crystal can be so doped or so heated isn't calculated.", "The remaining notes are on the crystal's structure and ground state.", "The gap in r²SCAN is typically 20 to 30% too narrow, by our tests."], "caution": "Some of these results are doubtful; see the notes after them.", "structure": {"cell": {"a": 5.262, "c": 10.485}, "sites": [["Zn", "2a", 0, 0, 0], ["Zn", "4d", 0, 0.5, 0.25], ["Be", "2b", 0, 0, 0.5], ["S", "8i", 0.2329, 0.2329, 0.382]], "relaxed_in": "r²SCAN", "starting_structure": "a calculated one from the Alexandria database"}, "values": {"net_doping_per_cm3": [1e+18, 1e+19, 1e+20, 1e+21], "seebeck_coefficient_microvolt_per_K": {"300 K": [560, 366, 191, 69], "600 K": [679, 481, 289, 123], "900 K": [739, 541, 345, 164]}, "seebeck_coefficient_with_scattering_by_density_of_states_microvolt_per_K": {"300 K": [444, 257, 115, 44], "600 K": [588, 392, 211, 81], "900 K": [662, 464, 273, 113]}, "seebeck_coefficient_by_axis_microvolt_per_K": {"a": {"300 K": [558, 363, 188, 69], "600 K": [677, 479, 287, 123], "900 K": [738, 540, 345, 164]}, "c": {"300 K": [566, 371, 196, 68], "600 K": [683, 485, 292, 123], "900 K": [741, 543, 347, 164]}}, "conductivity_over_relaxation_time_1e18_per_ohm_m_s": {"300 K": [0.033, 0.33, 3.3, 33], "600 K": [0.033, 0.33, 3.3, 33], "900 K": [0.032, 0.32, 3.2, 32]}, "conductivity_over_relaxation_time_by_axis_1e18_per_ohm_m_s": {"a": {"300 K": [0.034, 0.34, 3.3, 32], "600 K": [0.033, 0.33, 3.2, 32], "900 K": [0.032, 0.32, 3.2, 31]}, "c": {"300 K": [0.032, 0.32, 3.2, 34], "600 K": [0.033, 0.33, 3.3, 34], "900 K": [0.033, 0.33, 3.3, 33]}}, "fermi_level_below_the_valence_band_top_eV": {"300 K": [-0.09, -0.03, 0.05, 0.2], "600 K": [-0.25, -0.13, 0.0, 0.18], "900 K": [-0.44, -0.26, -0.08, 0.15]}, "conductivity_mass_in_electron_masses": {"300 K": [0.85, 0.85, 0.86, 0.86], "600 K": [0.86, 0.86, 0.86, 0.87], "900 K": [0.87, 0.87, 0.87, 0.89]}, "seebeck_mass_in_electron_masses": {"300 K": [1.7, 1.7, 1.9, 2.4], "600 K": [2.1, 2.1, 2.2, 2.3], "900 K": [2.2, 2.2, 2.3, 2.3]}, "highest_power_factor_over_relaxation_time_1e10_W_per_m_K2_s": {"300 K": 17, "600 K": 49, "900 K": 86}, "doping_at_that_power_factor_per_cm3": {"300 K": 6e+20, "600 K": 1e+21, "900 K": 1e+21}, "seebeck_coefficient_at_that_power_factor_microvolt_per_K": {"300 K": 93, "600 K": 125, "900 K": 164}, "with_a_coefficient_of_at_least_100_microvolt_per_K": {"highest_power_factor_over_relaxation_time_1e10_W_per_m_K2_s": {"300 K": 16}, "doping_at_that_power_factor_per_cm3": {"300 K": 5e+20}, "seebeck_coefficient_at_that_power_factor_microvolt_per_K": {"300 K": 101}}, "gap_of_these_bands_eV": 3.97}, "ground_state": {"method": "r²SCAN", "program": "dft", "energy_above_hull_meV_per_atom": 12, "magnetic_order": "none"}, "notes_on_the_results": {"notes": ["The bands are r²SCAN's, corrected by a fit to HSE06's own levels at 56 k-points. Near the edges the fit misses a point that is left out of it by about 2 meV, on average.", "The bands have a gap of 3.97 eV, against a gap of 3.35 eV in r²SCAN with spin–orbit coupling.", "Within 0.3 eV of their top, the valence bands have maxima at Γ (one valley), at Γ (one valley, 0.03 eV lower) and at Γ (one valley, 0.10 eV lower).", "The highest power factor is sought among the dopings of 10¹⁷ to 10²¹ per cm³ that give the coefficient the carriers' own sign, and leave the Fermi level within 0.5 eV of the gap. At 900 K it is still rising at one of those limits. At 300 K its coefficient is under 100 μV/K in size, so the carriers' own conduction of heat would leave a poor thermoelectric."], "on_the_method": {"known_error": "In our only tests with gaps over 1 eV in r²SCAN, on three oxides and TiCoSb, whose gaps reach 2.2 eV, it fell short of all 14 measured coefficients, typically by a third."}}, "run_times": {"this_property": ["r²SCAN+SOC single point with band energies, 3 runs (8 atoms, 75 k-points): from 9 s (bands at 30 k-points) to 38 s (bands at 93 k-points) on 16 vCPUs, summing to 84 s.", "r²SCAN+SOC single point with band energies (8 atoms, 75 k-points, bands at 8 k-points): 15 s on 4 vCPUs (AMD EPYC).", "Gaussian-process model of a hybrid's correction to the bands, 3 runs: 1 to 2 s each on 4 vCPUs (AMD EPYC), summing to 5 s.", "HSE06+SOC single point with band energies, 2 runs (8 atoms, 32 k-points, light settings): 1.7 min (bands at 20 k-points) and 2.7 min (bands at 28 k-points) on 16 vCPUs (AMD EPYC).", "BoltzTraP2, band interpolation and Boltzmann transport (8 atoms, 16 bands, 178 irreducible k-points): 8 s on 4 vCPUs (AMD EPYC).", "BoltzTraP2, band interpolation and search for valleys (8 atoms, 16 bands, 178 irreducible k-points): 5 s on 4 vCPUs (AMD EPYC).", "Together these used 95 vCPU-minutes."]}}